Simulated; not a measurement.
{"formula": "Li3CmAs2", "space_group": "P-3m1", "property": "optical response and colour of a metal", "method": {"name": "r²SCAN", "program": "dft", "known_error": "In our tests on 21 metals, its reflectance near 633 nm missed the measured one by 4 percentage points in the median, but by 19 to 28 in copper, TiN and AuAl₂, and in an earlier test by 38 in VN."}, "notes": ["The spectrum is that of independent particles, without local fields or spin–orbit coupling. The free electrons' damping isn't calculated, but taken as 0.1 eV. The transitions between bands are smeared by 0.1 eV, and their lifetimes, which would smooth peaks and dips, are left out.", "A reflectance is a flat surface's at normal incidence, and the colour is that of its mirror reflection in daylight. They and ε are means over polarisations. The film is free-standing and has that mean ε, and the sunlight is AM1.5G. The sphere is far smaller than the wavelength, and a value for a range is a mean over photon energy. The dip is the lowest clear local minimum from 390 to 750 nm, and its place is only rough.", "These are the figures of the magnetic order that is given, and can change much with that order. The plasma energy and colour can be far off if the moments are false. Correlation, which makes the electrons of a narrow f band heavier, is left out, so the real plasma energies are probably lower. r²SCAN misplaces the f levels of Cm, so the transitions from or to them are unreliable.", "The remaining notes are on the crystal's structure and ground state.", "Nearly all the compounds of Cm from which the hull is built are copies of like elements' compounds, so a missing competing phase is likelier than usual.", "r²SCAN can choose the wrong magnetic order in a metal."], "caution": "Some of these results are doubtful; see the notes after them.", "structure": {"cell": {"a": 4.264, "c": 6.875}, "sites": [["Li", "1a", 0, 0, 0], ["Li", "2d", "1/3", "2/3", 0.1441], ["Cm", "1b", 0, 0, 0.5], ["As", "2d", "1/3", "2/3", 0.7544]], "relaxed_in": "r²SCAN", "starting_structure": "a guess, made by putting other elements into another crystal's structure, with its cell estimated from like compounds, by learned potentials and a fit to DFT's volumes"}, "values": {"unscreened_plasma_energy_of_free_electrons_eV": null, "polarisation_of_plasmon_and_onset": "none, as they are those of the mean ε", "lowest_plasmon_eV": null, "interband_onset_eV": 0.98, "reflectance_percent": {"450 nm": 34, "550 nm": 40, "633 nm": 39, "650 nm": 39}, "permittivity_at_633_nm": {"ε1": 14, "ε2": 9.5}, "dip_in_reflectance": {"wavelength_nm": 460, "reflectance_percent": 34}, "interband_ε2": {"0.5 eV": 0.08, "0.75 eV": 0.03, "1 eV": 1.2, "1.25 eV": 4.0, "1.5 eV": 5.6, "2 eV": 9.9, "3 eV": 9.7, "5 eV": 9.9}, "colour_CIELAB": {"L*": 69, "a*": -2, "b*": 6, "C*": 6}, "sunlight_absorbed_by_an_opaque_piece_percent": 63, "daylight_through_a_10_nm_film_percent": 35, "width_of_hyperbolic_range_eV": 0.0, "absorption_of_a_small_sphere_in_water_um2_per_um3": {"400 to 700 nm": 9.3, "700 to 1350 nm": 1.8}, "mean_interband_ε2_from_800_to_2500_nm": 2.2}, "ground_state": {"method": "r²SCAN", "program": "dft", "energy_above_hull_meV_per_atom": 0, "magnetic_order": "ferromagnetic", "kind_of_order_is_decided_in_this_method": false}, "notes_on_the_results": {"notes": ["In this method it is a semimetal, whose few free carriers depend on how the Fermi level is smeared. Their plasma energy comes out about 0.4 eV (0.4 across c and 0.5 along c), which is too rough to count as a value, and the plasmon gets none either.", "Up to 8 eV, the mean ε₂ of the transitions between bands has local peaks of 12 at 2.3 eV, 12 at 3.4 eV and 11 at 5.3 eV. It first reaches 1 at 0.98 eV.", "At 633 nm, depending on the polarisation, it reflects 41% across c and 35% along c, a contrast of 7 points by the unrounded values.", "The absorption of a small sphere of it in water has no strong, clear peak between 0.5 and 5 eV, but rises to 37 μm² per μm³ by 5 eV. The sphere's plasmon needs ε₁ near −3.5 and a small ε₂.", "From 5.70 eV to 5.98 eV, ε₁ is negative for one polarisation and positive for another, and that is the widest of several such stretches. But to count as hyperbolic it has to be larger in size than ε₂ in both, and no such range is 0.05 eV wide. Within that stretch it comes nearest at 5.88 eV, where ε is 0.25 + 8.7i across c and −3.3 + 10i along c.", "The remaining notes are on the crystal's structure and ground state.", "The magnetic order is undecided, since the lowest states are too close to rank with confidence.", "The gap depends on the order: in r²SCAN and on the same k-points, another state, with opposed spins and no net moment, has a gap of 0.49 eV.", "The ground state's bands, in r²SCAN, touch or overlap only slightly, and that functional can close a real gap."]}, "run_times": {"this_property": ["r²SCAN single point with independent-particle optics (6 atoms, 1,152 k-points, 45 empty bands, k·p interpolation between the k-points, spin-polarised): 85 min on 4 vCPUs (Intel Xeon)."]}}